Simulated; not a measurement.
{"formula": "RbUOsO6", "space_group": "Imma", "property": "orbital make-up of the electronic states", "method": {"name": "r²SCAN, with Löwdin's projections of the states", "program": "our DFT code", "known_error": "In our tests on 61 crystals, our DFT code and VASP agreed within 0.05 eV on a centre and 1 point on a share nine times in ten, but another choice of orbitals often changes a share by 10 to 60% of itself, and typically moves a centre by 0.1 eV, or by 0.3 for an early metal's d and 0.7 for a metal's p."}, "notes": ["Our DFT code projects the states on free atoms' orbitals, made orthogonal by Löwdin's method, and our own script averages over energy, so counts and shares are approximate.", "A shell's centre is the mean energy of the middle 80% of its filled states, over all its element's atoms, and its marks are the means around their 10% and 90% points. Its count includes its share of the bonds, so a formally empty shell has one too.", "What a shell has below the lowest energy that is counted, as in the 2s bands of N, O and F, is left out, so its count can be short.", "Energies are from the valence-band top, and states are counted down to −12 eV, or −17 for Rb 4p. A shell may have gaps between its marks, so its centre is a mean and needn't be a level. Weight in a distant band can pull a mark far out, and the centre too.", "In reality the 5f states of U are much changed by spin–orbit coupling and by correlation, which are left out, so their figures are only a rough guide.", "The shares of the highest filled and the lowest empty state are means over any states that are degenerate with them. Those within 0.3 eV can differ, since a flatter band nearby can outweigh that state.", "The rest of the states lies in shells that aren't named, such as most elements' outer s, or in no orbital, as between the atoms. Most metals' empty p shells aren't projected on, so their neighbours' counts and shares take in part of that weight.", "The d shell of U is wide enough to take in part of the neighbours' states, so its weight in the filled states can be too high.", "These states are calculated without spin–orbit coupling, which would split Os 5d and Rb 4p, and could mix or swap the make-up of the band edges.", "The remaining notes are on the crystal's structure and ground state.", "The ground state's two gaps alone don't show whether spin–orbit coupling has inverted the bands.", "With spin–orbit coupling a gap in r²SCAN is usually too narrow, unless the bands are inverted, so it needn't be nearer the real one than the gap without.", "The magnetic orders were compared without spin–orbit coupling, which is strong on Os, and can change which is lowest.", "r²SCAN can choose the wrong magnetic order, or give one to a crystal that really has none."], "caution": "The crystal's structure or ground state is in some doubt; see the notes after the results.", "structure": {"cell": {"a": 7.28, "b": 7.826, "c": 10.552}, "sites": [["Rb", "4e", 0, 0.25, 0.595], ["U", "4a", 0, 0, 0], ["Os", "4c", 0.25, 0.25, 0.25], ["O", "4e", 0, 0.25, 0.2934], ["O", "4e", 0, 0.25, 0.9225], ["O", "16j", 0.2063, 0.0736, 0.1229]], "relaxed_in": "r²SCAN", "starting_structure": "a calculated one from the Alexandria database"}, "values": {"filled_shells": {"Rb 4p": {"electrons_per_atom": 6.0, "centre_eV": -10.8, "lower_mark_eV": -10.9, "upper_mark_eV": -10.7}, "U 6d": {"electrons_per_atom": 1.7, "centre_eV": -4.67, "lower_mark_eV": -6.8, "upper_mark_eV": -2.8}, "U 5f": {"electrons_per_atom": 2.5, "centre_eV": -3.18, "lower_mark_eV": -5.1, "upper_mark_eV": -1.0}, "Os 5d": {"electrons_per_atom": 5.2, "centre_eV": -4.62, "lower_mark_eV": -7.3, "upper_mark_eV": -0.4}, "O 2p": {"electrons_per_atom": 4.7, "centre_eV": -3.84, "lower_mark_eV": -6.5, "upper_mark_eV": -1.8}}, "shares_within_0.3_eV_of_the_valence_band_top_percent": {"Os 5d": 47, "O 2p": 42, "U 5f": 6, "U 6d": 1, "the rest": 3}, "shares_within_0.3_eV_of_the_conduction_band_bottom_percent": {"U 5f": 76, "Os 5d": 17, "O 2p": 5, "U 6d": 1, "the rest": 1}, "shares_of_the_highest_filled_state_percent": {"Os 5d": 47, "O 2p": 44, "U 5f": 5, "U 6d": 2, "the rest": 3}, "shares_of_the_lowest_empty_state_percent": {"U 5f": 53, "Os 5d": 37, "O 2p": 8, "the rest": 3}}, "ground_state": {"method": "r²SCAN", "program": "our DFT code", "energy_above_hull_meV_per_atom": 8, "magnetic_order": "antiferromagnetic"}, "notes_on_the_results": {"notes": ["The highest energy at which Rb 4p holds most of the states is −10.70 eV, and the next band begins 1.50 eV above that.", "The remaining notes are on the crystal's structure and ground state.", "Without a U, the gap in r²SCAN of a compound with moments on an open d shell can be several times too narrow."]}, "run_times": {"this_property": ["Our DFT code, r²SCAN single point with density of states (18 atoms, 5×5×5 k-mesh, 10×10×10 k-mesh for the density of states, spin-polarised): 3.1 min on 16 vCPUs (Intel Xeon)."]}}